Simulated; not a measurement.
{"formula": "La3Al2CrO9", "space_group": "P-3m1", "property": "magnetic ground state among collinear orders", "method": {"name": "r²SCAN+U (U = 1 eV on Cr)", "program": "dft", "known_error": "On oxides and halides with a U in our tests, it told rightly whether a magnet has a net moment or is an antiferromagnet in 158 of 184, missed measured ordered moments by 0.3 μB on average, and gave an order to 10 of 11 that really have none. Its competing phases and elements may have used one too. Put on one zero, their energies agreed within 0.13 meV per atom in nine of ten, but about one magnetic run in fifty ended in another state."}, "notes": ["The moments are spins alone, and a site's is that within a sphere whose radius is about 0.4 of its atom's shortest bond.", "In our tests on oxides, the gap in r²SCAN with a U missed measured ones by 0.5 eV on average, and was about as often too wide as too narrow.", "The nearest spins form triangles, whose three spins can't all be opposed. So a non-collinear order, which this search leaves out, may be lower."], "caution": "Some of these results are doubtful; see the notes after them.", "values": {"magnetic_order": "antiferromagnetic", "kind_of_order_is_decided_in_this_method": true, "net_moment_μB_per_formula_unit": 0.0, "site_moments_μB": {"Cr": [2.34, -2.34]}, "list_of_orders": [{"order": "the ground state's order (spins opposed in 2/3 of the Cr–Cr pairs at 5.40 Å and all at 6.61 Å)", "energy_meV_per_magnetic_atom": -5.8}, {"order": "spins opposed in 2/3 of the Cr–Cr pairs at 5.40 Å and none at 6.61 Å", "energy_meV_per_magnetic_atom": -5.7}, {"order": "spins opposed in none of the Cr–Cr pairs at 5.40 Å and all at 6.61 Å", "energy_meV_per_magnetic_atom": -0.3}, {"order": "parallel spins", "energy_meV_per_magnetic_atom": 0}]}, "structure": {"cell": {"a": 5.396, "c": 6.615}, "sites": [["La", "1a", 0, 0, 0], ["La", "2d", "1/3", "2/3", 0.3344], ["Al", "2d", "1/3", "2/3", 0.8379], ["Cr", "1b", 0, 0, 0.5], ["O", "3e", 0.5, 0, 0], ["O", "6i", 0.1699, 0.8301, 0.6714]], "relaxed_in": "r²SCAN+U (U = 1 eV on Cr)", "starting_structure": "a calculated one from the Alexandria database"}, "ground_state": {"method": "r²SCAN+U", "program": "dft", "energy_above_hull_meV_per_atom": 16}, "notes_on_the_results": {"notes": ["By their coarse meshes of k-points, the list's energies can be several meV off.", "Spins are opposed in 2/3 of the Cr–Cr pairs at 5.40 Å and in all at 6.61 Å. The spins form alternating (011) layers, 3.8 Å apart.", "This is the lowest state found from five collinear starts. The list's distances and energies, per Cr, are from rougher runs with fewer k-points, on the structure relaxed from parallel spins. With the full k-points, and relaxed only where that promised a gain, this state lies 5.8 meV per Cr below parallel spins. Relaxing this order promised next to no gain, so its structure is the one to which the parallel start relaxed. The list leaves out the state without moments, which lies at +3042."]}}